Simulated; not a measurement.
{"formula": "ZnS", "space_group": "P6_3mc", "property": "core-level binding energy in X-ray photoemission", "of": {"line": "Zn 2p3/2"}, "method": {"name": "HSE06 without the valence electrons' spin–orbit coupling, with a core electron taken out of one atom in a supercell of 144 atoms, and the valence electrons relaxed (ΔSCF)", "program": "dft", "known_error": "In our tests without moments, this calculation in HSE06 put 15 measured lines of elements past Ti too low by 0.4 to 2.8 eV, so only differences between one element's crystals should be set against measurements."}, "notes": ["The hole leaves the supercell charged. The DFT code adds 0.18 eV for its periodic images, with the electrons' permittivity of 5.4 that it gives in r²SCAN.", "Counted from the valence band's top, an energy tells as much of that top as of the atom's charge, and a spectrum that is counted from the Fermi level would lie higher.", "The sites of Zn are numbered as the structure lists them, and a value without a site is the mean over its atoms.", "The energies are the calculation's own, with no measured line to set their scale. In the supercell, the DFT code's search for a lower state of the electrons was off. Satellites, vibrations and surfaces are left out.", "The remaining notes are on the crystal's structure and ground state.", "The gap in r²SCAN is typically 20 to 30% too narrow, by our tests."], "values": {"binding_energy_from_the_valence_band_top_eV": 1017.89, "binding_energy_from_the_valence_band_top_by_site_eV": {"Zn1": 1017.89, "Zn2": 1017.89, "Zn3": 1017.88, "Zn4": 1017.89}, "counted_from": "the valence band's top"}, "structure": {"cell": {"a": 3.81, "c": 24.913}, "sites": [["Zn", "2a", 0, 0, 0], ["Zn", "2b", "1/3", "2/3", 0.1249], ["Zn", "2b", "1/3", "2/3", 0.3751], ["Zn", "2b", "1/3", "2/3", 0.75], ["S", "2a", 0, 0, 0.0937], ["S", "2b", "1/3", "2/3", 0.2186], ["S", "2b", "1/3", "2/3", 0.4688], ["S", "2b", "1/3", "2/3", 0.8438]], "relaxed_in": "r²SCAN", "starting_structure": "a measured one from the Crystallography Open Database"}, "ground_state": {"method": "r²SCAN", "program": "dft", "energy_above_hull_meV_per_atom": 0, "magnetic_order": "none"}, "notes_on_the_results": {"notes": ["The same calculation in plain r²SCAN gives a mean of 1023.63 eV. Part of that difference is the core's own, and alike in all of the element's crystals."]}, "run_times": {"this_property": ["HSE06 single point (16 atoms, 36 k-points): 41 s on 16 vCPUs (AMD EPYC).", "r²SCAN DFPT permittivity and Born charges with their ground state (16 atoms, 128 k-points, further k-points of its own for the field's response): 30 s on 16 vCPUs (AMD EPYC).", "pydefect, image-charge correction: 2 s on 4 vCPUs (Intel Xeon).", "HSE06 ΔSCF core-level binding energy from a ground state and a spin-polarised core-hole run, 4 runs (144 atoms, 4 k-points): 72 min to 2.5 h each on 32 vCPUs, summing to 7.5 h.", "r²SCAN single point (16 atoms, 36 k-points): 9 s on 4 vCPUs (AMD EPYC).", "r²SCAN ΔSCF core-level binding energy from a ground state and a spin-polarised core-hole run, 4 runs (144 atoms, 4 k-points): 3.5 to 4.0 min each on 16 vCPUs (AMD EPYC), summing to 14 min.", "Together these used 245 vCPU-hours."]}}